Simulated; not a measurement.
{"formula": "AgInO2", "space_group": "R-3m", "property": "refractive index and optical absorption", "method": {"name": "r²SCAN by independent particles, moved to HSE06's gap, without excitons, local fields, phonons or spin–orbit coupling", "program": "dft", "known_error": "In our tests on 54 crystals with direct gaps over 1.2 eV, it missed the refractive index measured below the gap by 3% on average, while Abbe numbers were about a quarter too high, and absorption near the edge was often only half the measured."}, "notes": ["The onsets share the error of HSE06's gap. In our tests on 80 compounds of Cu or Ag, HSE06 missed the measured gap by 0.35 eV on average, and was usually too narrow.", "The remaining notes are on the crystal's structure and ground state.", "r²SCAN puts Cu's and Ag's filled d levels too high, so such a compound's gap is typically 0.8 to 1.5 eV too narrow, and can close."], "caution": "Some of these results are doubtful; see the notes after them.", "values": {"refractive_index_at_long_wavelengths": 2.15, "electronic_permittivity": 4.61, "refractive_index_at_589_nm": 2.23, "refractive_index_at_589_nm_by_polarisation": {"across c": 2.27, "along c": 2.17}, "birefringence_at_long_wavelengths": 0.076, "birefringence_at_589_nm": 0.1, "abbe_number": null, "onset_of_direct_absorption_at_1_per_μm_eV": 3.52, "onset_above_band_gap_eV": 1.9, "onset_of_direct_absorption_at_10_per_μm_eV": 4.45, "direct_absorption_at_589_nm_per_μm": 0, "efficiency_of_an_ideal_solar_cell_0.5_μm_thick_by_direct_absorption_percent": 1.9}, "structure": {"cell": {"a": 3.284, "c": 18.951}, "sites": [["Ag", "3a", 0, 0, 0], ["In", "3b", 0, 0, 0.5], ["O", "6c", 0, 0, 0.11]], "relaxed_in": "r²SCAN", "starting_structure": "a measured one from the Crystallography Open Database"}, "measured": ["The measured optical gap is 2.1 eV, from a Tauc plot, at an unstated temperature, by diffuse reflectance, on a powder, taken here to be of the form with space group R-3m (Zwiener et al., 2019).", "A measured optical gap includes the effect of vibrations, which usually narrow it, by as much as 1 eV in the widest gaps. The exciton's binding lowers it too, and only some calculations include that. It can lie above a calculated one where the gap is indirect or forbidden, or where it is read from a Tauc plot, which depends on the kind of transition that is assumed."], "ground_state": {"method": "r²SCAN", "program": "dft", "energy_above_hull_meV_per_atom": 0, "magnetic_order": "none"}, "notes_on_the_results": {"notes": ["Every transition is moved up by 1.02 eV, which makes the least direct gap 2.52 eV, as in HSE06. The band gap in HSE06 is 1.62 eV, and without phonons nothing is absorbed between the two.", "The transition across r²SCAN's least direct gap, at Γ, is forbidden or nearly so: its Kane energy 2|p|²/m is under 0.01 eV. The first transition at that point whose mean Kane energy is 1 eV or more lies 1.39 eV higher.", "Direct absorption that is under 1 per μm, but can still matter in a thick piece, begins at the least direct gap of 2.52 eV.", "Some polarisation reaches 1 per μm at 3.30 eV, and at 4.09 eV all of them do, a spread of 0.79 eV. By axis, it is first reached at 3.30 eV across c and 4.09 eV along c.", "Up to 10 eV, the mean ε₂, smoothed, has peaks of 9.9 at 5.5 eV and 3.2 at 9.1 eV.", "The mean index rises by 0.0736 from 656 to 486 nm, for an Abbe number of 16.8, which doesn't count, since the crystal absorbs at or near those wavelengths.", "Sunlight (AM1.5G) offers 24.9 mA/cm² above the band gap of 1.62 eV, of which a film 500 nm thick on a mirror, with no reflection at its front, absorbs 1.7. With only the radiative loss of a perfect absorber with that gap, a film's efficiency would be 1.9%. That counts only direct absorption. With so indirect a gap a real film also absorbs with a phonon's help, as silicon does, and could be far more efficient."]}, "run_times": {"this_property": ["HSE06 single point with band energies (4 atoms, 256 k-points, bands at 3 k-points): 38 s on 16 vCPUs (AMD EPYC).", "r²SCAN single point with independent-particle optics, 2 runs (4 atoms, 578 k-points): 3 s (1 k-point for the optics, 7 empty bands) and 3.8 min (14 empty bands) on 4 vCPUs (AMD EPYC).", "Together these used 26 vCPU-minutes."]}}